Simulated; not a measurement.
{"formula": "CsAgYCl5", "space_group": "C2/c", "property": "band gap", "method": {"name": "HSE06, without phonons or spin–orbit coupling, but for the values that name the coupling", "program": "dft"}, "structure": {"cell": {"a": 8.493, "b": 12.288, "c": 9.933, "beta": 106.16}, "sites": [["Cs", "4e", 0, 0.3496, 0.25], ["Ag", "4e", 0, 0.6723, 0.25], ["Y", "4a", 0, 0, 0], ["Cl", "4e", 0, 0.0713, 0.25], ["Cl", "8f", 0.0989, 0.1961, 0.587], ["Cl", "8f", 0.1931, 0.4348, 0.9557]], "relaxed_in": "r²SCAN+rVV10", "starting_structure": "a calculated one from the Alexandria database"}, "values": {"band_gap_eV": 4.8, "gap_type": "direct", "valence_top_at": "Γ", "conduction_bottom_at": "Γ", "least_direct_gap_eV": 4.8, "band_gap_with_spin_orbit_eV": 4.77}, "ground_state": {"method": "r²SCAN+rVV10", "program": "dft", "energy_above_hull_meV_per_atom": 59, "band_gap_eV": 3.75, "magnetic_order": "none"}, "notes_on_the_results": {"notes": ["The gap with spin–orbit coupling is HSE06's, less the 0.03 eV that the coupling takes from the gap in r²SCAN on this structure."], "on_the_method": {"known_error": "In our tests on ten ionic halides to which it gave 4 to 6 eV, HSE06 was 1.1 to 2.6 eV narrower than the measured band gap."}}, "run_times": {"this_property": ["HSE06 single point with band energies (16 atoms, 12 k-points, bands at 4 k-points): 21 s on 16 vCPUs (Intel Xeon).", "r²SCAN single point (16 atoms, 18 k-points): 10 s on 4 vCPUs (Intel Xeon).", "r²SCAN single point (16 atoms, 96 k-points): 7 s on 16 vCPUs (AMD EPYC).", "r²SCAN single point with band energies (16 atoms, 18 k-points, bands at 55 k-points): 11 s on 16 vCPUs (Intel Xeon).", "r²SCAN single point with band energies (16 atoms, 18 k-points, bands at 5 k-points): 13 s on 4 vCPUs (Intel Xeon).", "r²SCAN+SOC single point with band energies (16 atoms, 18 k-points, with a search for the band edges over many further k-points): 13 s on 16 vCPUs (AMD EPYC).", "Together these used 15 vCPU-minutes.", "Of these, the runs added for a study of the band edges with spin–orbit coupling (methods run: r²SCAN, r²SCAN+SOC) used 9.8 vCPU-minutes.", "A calculation may also rest on runs that weren't added for it."]}}